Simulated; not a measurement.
{"series": "Responses to fields and strains: Fluorite oxides with 1 Ba on cation sites and 1 anion vacancy, in a cell of 32 formula units, as a (001) film at -1% strain", "what_changes": "the host", "about": "These values are gathered from the members' own records, and the series may have further members that aren't given here. A pair of members is compared in the methods that have both. The methods disagree on it if two put it in opposite orders, each by more than any stated margin, and it's otherwise too close to tell if one is within that margin. Signs are counted likewise. A percentage is null where the mean size is within the margin. Agreement between methods doesn't show that they're right.", "quantities": [{"quantity": "the polar phase's static permittivity normal to the film", "methods_and_checks": ["DFT, for one domain at 0 K, from structures that the learned potential PET-MAD proposed. Each functional has its own relaxations. Against measurements, the static permittivity of stress-free cells in r²SCAN+rVV10 had errors of −31 to +145% (8 values) in HfO2 and its alloys and −11 to +27% (6 values) in ZrO2 and its alloys."], "members": [{"member": "Hf0.5Zr0.5O2", "r²SCAN+rVV10": 24.4, "r²SCAN": 25.0, "PBEsol": 25.3, "LDA": 24.0}, {"member": "HfO2", "r²SCAN+rVV10": 21.7, "r²SCAN": 22.3, "PBEsol": 22.6, "LDA": 21.5}, {"member": "ZrO2", "r²SCAN+rVV10": 27.1, "r²SCAN": 27.8, "PBEsol": 27.9, "LDA": 26.5}], "agreement": {"margin": 0.3, "all methods": {"on_each_member's_sign": {"agree": 3, "disagree": 0}, "on_each_pair's_order": {"agree": 3, "disagree": 0}}, "r²SCAN against r²SCAN+rVV10": {"on_each_member's_sign": {"agree": 3, "disagree": 0}, "on_each_pair's_order": {"agree": 3, "disagree": 0}, "mean_difference": 0.633, "mean_absolute_difference_as_percent_of_the_mean_size": 2.6, "mean_absolute_difference_in_changes_between_members_as_percent_of_their_mean_size": 1.9}, "PBEsol against r²SCAN+rVV10": {"on_each_member's_sign": {"agree": 3, "disagree": 0}, "on_each_pair's_order": {"agree": 3, "disagree": 0}, "mean_difference": 0.867, "mean_absolute_difference_as_percent_of_the_mean_size": 3.6, "mean_absolute_difference_in_changes_between_members_as_percent_of_their_mean_size": 1.9}, "LDA against r²SCAN+rVV10": {"on_each_member's_sign": {"agree": 3, "disagree": 0}, "on_each_pair's_order": {"agree": 3, "disagree": 0}, "mean_difference": -0.4, "mean_absolute_difference_as_percent_of_the_mean_size": 1.6, "mean_absolute_difference_in_changes_between_members_as_percent_of_their_mean_size": 7.4}}}, {"quantity": "the polar phase's e33, in C/m²", "methods_and_checks": ["DFT, for one domain at 0 K, from structures that the learned potential PET-MAD proposed. Each functional has its own relaxations. Signs are for an axis along the polarisation, as counted from the fluorite structure. This quantity wasn't checked against measurements in HfO2 or ZrO2."], "members": [{"member": "Hf0.5Zr0.5O2", "r²SCAN+rVV10": -1.25, "r²SCAN": -1.05, "PBEsol": -1.17, "LDA": -1.44}, {"member": "HfO2", "r²SCAN+rVV10": -1.15, "r²SCAN": -0.98, "PBEsol": -1.09, "LDA": -1.29}, {"member": "ZrO2", "r²SCAN+rVV10": -1.34, "r²SCAN": -1.11, "PBEsol": -1.25, "LDA": -1.59}], "agreement": {"margin": 0.015, "all methods": {"on_each_member's_sign": {"agree": 3, "disagree": 0}, "on_each_pair's_order": {"agree": 3, "disagree": 0}}, "r²SCAN against r²SCAN+rVV10": {"on_each_member's_sign": {"agree": 3, "disagree": 0}, "on_each_pair's_order": {"agree": 3, "disagree": 0}, "mean_difference": 0.2, "mean_absolute_difference_as_percent_of_the_mean_size": 16.0, "mean_absolute_difference_in_changes_between_members_as_percent_of_their_mean_size": 31.6}, "PBEsol against r²SCAN+rVV10": {"on_each_member's_sign": {"agree": 3, "disagree": 0}, "on_each_pair's_order": {"agree": 3, "disagree": 0}, "mean_difference": 0.0767, "mean_absolute_difference_as_percent_of_the_mean_size": 6.1, "mean_absolute_difference_in_changes_between_members_as_percent_of_their_mean_size": 15.8}, "LDA against r²SCAN+rVV10": {"on_each_member's_sign": {"agree": 3, "disagree": 0}, "on_each_pair's_order": {"agree": 3, "disagree": 0}, "mean_difference": -0.193, "mean_absolute_difference_as_percent_of_the_mean_size": 15.5, "mean_absolute_difference_in_changes_between_members_as_percent_of_their_mean_size": 57.9}}}, {"quantity": "the polar phase's d33 with its plane clamped, in pm/V", "methods_and_checks": ["DFT, for one domain at 0 K, from structures that the learned potential PET-MAD proposed. Each functional has its own relaxations. Signs are for an axis along the polarisation, as counted from the fluorite structure. This quantity wasn't checked against measurements in HfO2 or ZrO2."], "members": [{"member": "Hf0.5Zr0.5O2", "r²SCAN+rVV10": -3.34, "r²SCAN": -2.77, "PBEsol": -3.22, "LDA": -3.85}, {"member": "HfO2", "r²SCAN+rVV10": -2.92, "r²SCAN": -2.48, "PBEsol": -2.88, "LDA": -3.3}, {"member": "ZrO2", "r²SCAN+rVV10": -3.69, "r²SCAN": -3.02, "PBEsol": -3.56, "LDA": -4.39}], "agreement": {"margin": 0.05, "all methods": {"on_each_member's_sign": {"agree": 3, "disagree": 0}, "on_each_pair's_order": {"agree": 3, "disagree": 0}}, "r²SCAN against r²SCAN+rVV10": {"on_each_member's_sign": {"agree": 3, "disagree": 0}, "on_each_pair's_order": {"agree": 3, "disagree": 0}, "mean_difference": 0.56, "mean_absolute_difference_as_percent_of_the_mean_size": 16.9, "mean_absolute_difference_in_changes_between_members_as_percent_of_their_mean_size": 29.9}, "PBEsol against r²SCAN+rVV10": {"on_each_member's_sign": {"agree": 3, "disagree": 0}, "on_each_pair's_order": {"agree": 3, "disagree": 0}, "mean_difference": 0.0967, "mean_absolute_difference_as_percent_of_the_mean_size": 2.9, "mean_absolute_difference_in_changes_between_members_as_percent_of_their_mean_size": 11.7}, "LDA against r²SCAN+rVV10": {"on_each_member's_sign": {"agree": 3, "disagree": 0}, "on_each_pair's_order": {"agree": 3, "disagree": 0}, "mean_difference": -0.53, "mean_absolute_difference_as_percent_of_the_mean_size": 16.0, "mean_absolute_difference_in_changes_between_members_as_percent_of_their_mean_size": 41.6}}}, {"quantity": "the tetragonal phase's static permittivity normal to the film, with its fourfold axis in the film's plane", "methods_and_checks": ["DFT, for one domain at 0 K, from structures that the learned potential PET-MAD proposed. Each functional has its own relaxations. Against measurements, the static permittivity of stress-free cells in r²SCAN+rVV10 had errors of −31 to +145% (8 values) in HfO2 and its alloys and −11 to +27% (6 values) in ZrO2 and its alloys."], "members": [{"member": "Hf0.5Zr0.5O2", "note": "In every method the tetragonal cell has distorted with the cell's own period, and only 44 to 55% of the Hf and Zr that could have eight bonds keep them. That can halve its permittivity.", "r²SCAN": 30.4, "PBEsol": 34.5, "LDA": 31.7}, {"member": "HfO2", "note": "In every method the tetragonal cell has distorted with the cell's own period, and only 55% of the Hf and Zr that could have eight bonds keep them. That can halve its permittivity.", "r²SCAN": 34.3, "PBEsol": 33.5, "LDA": 30.2}, {"member": "ZrO2", "note": "Its own record lists a doubt. The tetragonal phase's ions don't respond linearly to fields of ±1 MV/cm in r²SCAN+rVV10, so its linear values may hold only for much smaller ones.", "r²SCAN+rVV10": 61.3, "r²SCAN": 65.1, "PBEsol": 65.6, "LDA": 56.5}]}, {"quantity": "the monoclinic phase's static permittivity normal to the film, with its long axis (when stress-free) along the film's normal and its twofold axis in the film's plane", "methods_and_checks": ["DFT, for one domain at 0 K, from structures that the learned potential PET-MAD proposed. Each functional has its own relaxations. Against measurements, the static permittivity of stress-free cells in r²SCAN+rVV10 had errors of −31 to +145% (8 values) in HfO2 and its alloys and −11 to +27% (6 values) in ZrO2 and its alloys."], "members": [{"member": "Hf0.5Zr0.5O2", "r²SCAN+rVV10": 15.9, "r²SCAN": 16.2, "PBEsol": 16.5, "LDA": 15.6}, {"member": "HfO2", "r²SCAN+rVV10": 15.0, "r²SCAN": 15.3, "PBEsol": 15.6, "LDA": 14.8}, {"member": "ZrO2", "r²SCAN+rVV10": 16.8, "r²SCAN": 17.1, "PBEsol": 17.3, "LDA": 16.3}], "agreement": {"margin": 0.2, "all methods": {"on_each_member's_sign": {"agree": 3, "disagree": 0}, "on_each_pair's_order": {"agree": 3, "disagree": 0}}, "r²SCAN against r²SCAN+rVV10": {"on_each_member's_sign": {"agree": 3, "disagree": 0}, "on_each_pair's_order": {"agree": 3, "disagree": 0}, "mean_difference": 0.3, "mean_absolute_difference_as_percent_of_the_mean_size": 1.9, "mean_absolute_difference_in_changes_between_members_as_percent_of_their_mean_size": 0.0}, "PBEsol against r²SCAN+rVV10": {"on_each_member's_sign": {"agree": 3, "disagree": 0}, "on_each_pair's_order": {"agree": 3, "disagree": 0}, "mean_difference": 0.567, "mean_absolute_difference_as_percent_of_the_mean_size": 3.6, "mean_absolute_difference_in_changes_between_members_as_percent_of_their_mean_size": 5.6}, "LDA against r²SCAN+rVV10": {"on_each_member's_sign": {"agree": 3, "disagree": 0}, "on_each_pair's_order": {"agree": 3, "disagree": 0}, "mean_difference": -0.333, "mean_absolute_difference_as_percent_of_the_mean_size": 2.1, "mean_absolute_difference_in_changes_between_members_as_percent_of_their_mean_size": 16.7}}}]}